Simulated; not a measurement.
{"formula": "Ba3Ga4O9", "space_group": "P-1", "property": "Seebeck coefficient against doping and temperature", "of": {"carriers": "holes"}, "method": {"name": "Boltzmann equation at a constant relaxation time, on r²SCAN's bands with spin–orbit coupling", "program": "The DFT code and BoltzTraP2 26.3.1", "known_error": "In our only tests with gaps over 1 eV in r²SCAN, on three oxides and TiCoSb, whose gaps reach 2.2 eV, it fell short of all 14 measured coefficients, typically by a third. Our checks add no k-points between the lines that a note describes, so a value can occasionally be off by several times what they show, above all where many bands cross near an edge, as in a supercell."}, "notes": ["Each mass is that of one parabolic band with as many holes and the same conductivity or Seebeck coefficient.", "The values without an axis are for grains of all orientations side by side. In so low a symmetry the axes are the conductivity's principal ones, which are found anew at each doping and temperature.", "While one sign of carrier conducts, the coefficient depends on how the relaxation time changes with energy, and not on its length. The second set of values has scattering in proportion to the density of states, which in doped crystals missed measurements by more, nearly always falling short, and sometimes had the wrong sign.", "Doping only moves the Fermi level in the static crystal's bands, which is crude at 10²¹ per cm³. Phonon drag and polarons are left out, and whether the crystal can be so doped or so heated isn't calculated.", "The remaining notes are on the crystal's structure and ground state.", "The gap in r²SCAN is typically 20 to 30% too narrow, by our tests."], "caution": "Some of these results are doubtful; see the notes after them.", "values": {"net_doping_per_cm3": [1e+18, 1e+19, 1e+20, 1e+21], "seebeck_coefficient_microvolt_per_K": {"300 K": [730, 532, 334, 140], "600 K": [799, 601, 403, 207], "900 K": [841, 642, 444, 247]}, "seebeck_coefficient_with_scattering_by_density_of_states_microvolt_per_K": {"300 K": [706, 507, 309, 117], "600 K": [774, 576, 378, 182], "900 K": [819, 621, 422, 226]}, "seebeck_coefficient_by_axis_microvolt_per_K": {"best conducting": {"300 K": [729, 530, 332, 134], "600 K": [788, 589, 391, 193], "900 K": [826, 628, 430, 232]}, "second": {"300 K": [734, 536, 338, 143], "600 K": [803, 604, 406, 210], "900 K": [846, 647, 449, 252]}, "third": {"300 K": [727, 529, 332, 153], "600 K": [821, 623, 425, 233], "900 K": [864, 665, 467, 271]}}, "conductivity_over_relaxation_time_1e18_per_ohm_m_s": {"300 K": [0.0024, 0.024, 0.24, 2.0], "600 K": [0.0014, 0.014, 0.14, 1.3], "900 K": [0.001, 0.01, 0.1, 0.94]}, "conductivity_over_relaxation_time_by_axis_1e18_per_ohm_m_s": {"best conducting": {"300 K": [0.0038, 0.038, 0.37, 3.1], "600 K": [0.0021, 0.021, 0.21, 1.9], "900 K": [0.0014, 0.014, 0.14, 1.3]}, "second": {"300 K": [0.002, 0.02, 0.2, 1.7], "600 K": [0.0012, 0.012, 0.12, 1.1], "900 K": [0.0009, 0.009, 0.09, 0.84]}, "third": {"300 K": [0.0014, 0.014, 0.14, 1.1], "600 K": [0.00091, 0.0091, 0.09, 0.84], "900 K": [0.00072, 0.0072, 0.072, 0.69]}}, "fermi_level_below_the_valence_band_top_eV": {"300 K": [-0.17, -0.11, -0.05, 0.02], "600 K": [-0.4, -0.28, -0.16, -0.03], "900 K": [-0.64, -0.46, -0.28, -0.1]}, "conductivity_mass_in_electron_masses": {"300 K": [12, 12, 12, 14], "600 K": [20, 20, 20, 22], "900 K": [28, 28, 28, 30]}, "seebeck_mass_in_electron_masses": {"300 K": [6.2, 6.2, 6.2, 5.5], "600 K": [5.3, 5.3, 5.3, 5.1], "900 K": [4.9, 4.9, 4.9, 4.8]}, "highest_power_factor_over_relaxation_time_1e10_W_per_m_K2_s": {"300 K": 4.2, "600 K": 5.5, "900 K": 5.8}, "doping_at_that_power_factor_per_cm3": {"300 K": 6e+20, "600 K": 1e+21, "900 K": 1e+21}, "seebeck_coefficient_at_that_power_factor_microvolt_per_K": {"300 K": 187, "600 K": 207, "900 K": 247}, "gap_of_these_bands_eV": 3.61}, "structure": {"cell": {"a": 7.036, "b": 8.292, "c": 9.959, "alpha": 85.29, "beta": 73.96, "gamma": 73.74}, "sites": [["Ba", "2i", 0.053, 0.0558, 0.1884], ["Ba", "2i", 0.1789, 0.5629, 0.1584], ["Ba", "2i", 0.2962, 0.2181, 0.4654], ["Ga", "2i", 0.2592, 0.7321, 0.433], ["Ga", "2i", 0.3325, 0.5581, 0.7288], ["Ga", "2i", 0.407, 0.1803, 0.8032], ["Ga", "2i", 0.4356, 0.8171, 0.9127], ["O", "2i", 0.0348, 0.7996, 0.3651], ["O", "2i", 0.1925, 0.7173, 0.6246], ["O", "2i", 0.2211, 0.3786, 0.7754], ["O", "2i", 0.2638, 0.0286, 0.8887], ["O", "2i", 0.2846, 0.6718, 0.8927], ["O", "2i", 0.3048, 0.235, 0.1973], ["O", "2i", 0.3912, 0.5146, 0.361], ["O", "2i", 0.4122, 0.7927, 0.1027], ["O", "2i", 0.428, 0.8799, 0.3788]], "relaxed_in": "r²SCAN", "starting_structure": "a calculated one from the Materials Project"}, "ground_state": {"method": "r²SCAN", "program": "dft", "energy_above_hull_meV_per_atom": 0, "magnetic_order": "none"}, "notes_on_the_results": {"notes": ["The holes are so heavy that they may hop rather than move in bands, which the calculation assumes.", "The bands have a gap of 3.61 eV, against a gap of 3.62 eV without spin–orbit coupling.", "Within 0.3 eV of their top, the valence bands have maxima at the zone-boundary point k = (0.5, 0, 0.5) (one valley), at a point near k = (0.37, 0.4, 0.21) (2 valleys, 0.06 eV lower), at the zone-boundary point k = (0.5, 0.5, 0) (one valley, 0.12 eV lower), at the zone-boundary point k = (0.5, 0.5, 0) (one valley, 0.15 eV lower) and further off at other points. Here k is in the reciprocal axes of the conventional cell. Valleys with a barrier of under 15 meV between them count as one. Where two bands cross, the interpolation can make the crossing look like a valley.", "The sums count the calculated bands' states within 1.2 eV of the band edges, with BoltzTraP2's limit on the Fermi function's argument (fd._FD_XMAX) set to 60. For the second set, our script finds the mean squared velocity at each energy in bins of 0.005 meV, on up to eight randomly shifted k-meshes.", "BoltzTraP2 interpolated the bands from 506 k-points that symmetry leaves distinct, and misses further points near the edges by about 1 meV. The crystal's lattice planes lie up to 9.6 Å apart, so each k-point near a band edge was put on a line of 12 across the zone, at right angles to those planes. As a check, the sums were repeated with lines of half as many, and with a Fourier series that is smoother from one line to the next, each time with other random shifts. That changes the given tables of Seebeck coefficients and conductivities by 4% or less, with a coefficient's size taken as at least 86 μV/K and at most 500.", "The highest power factor is sought among the dopings of 10¹⁷ to 10²¹ per cm³ that give the coefficient the carriers' own sign, and leave the Fermi level within 0.5 eV of the gap. At 600 and 900 K it is still rising at one of those limits."]}, "run_times": {"this_property": ["r²SCAN+SOC single point with band energies, 3 runs (32 atoms, 18 k-points): from 49 s (bands at 32 k-points) to 94 s (bands at 83 k-points) on 16 vCPUs (AMD EPYC), summing to 3.3 min.", "r²SCAN+SOC single point with band energies, 3 runs (32 atoms, 18 k-points): from 2.4 min (bands at 130 k-points) to 9.4 min (bands at 131 k-points) on 16 vCPUs (Intel Xeon), summing to 18 min.", "BoltzTraP2, band interpolation and Boltzmann transport, 3 runs (32 atoms, 28 bands): from 23 s to 32 s (both of those: 506 irreducible k-points) on 4 vCPUs (AMD EPYC), summing to 80 s.", "BoltzTraP2, band interpolation and search for valleys (32 atoms, 28 bands, 121 irreducible k-points): 3 s on 4 vCPUs (Intel Xeon).", "Together these used 5.7 vCPU-hours."]}}